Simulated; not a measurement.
{"film": "amorphous WO₃", "guest": "Pd", "charge": "+2", "method": "Plane-wave PAW DFT in our DFT code, at Γ, in fixed periodic cells with one added atom of the guest. Many starts were proposed by a learned potential, and r²SCAN found every structure here, with a cutoff of 330 eV, coarse grids and a held total spin. Energies are single points at those structures, with a free spin and the program's search for lower electronic states, in r²SCAN, r²SCAN+rVV10 and PBEsol at 570 eV, and in HSE06 and DD-PBE0 at 510 eV. (The cutoffs are smooth, and the program's warnings quote their upper ends, 10% higher.) Another method may prefer another site, spin or path than r²SCAN's. DD-PBE0 is PBE0 with 1/ε∞ of exact exchange, here 0.29. A full shell with a wide gap was tested for a magnetic state only in r²SCAN. There is no spin–orbit coupling, and no thermal or zero-point term. A cell's highest filled and lowest empty Kohn–Sham levels are given where they lie at the guest, shifted for its images, which can put them outside the gap.", "cells": "The film is modelled by 6 periodic cells, with no surface, which were chosen from 7 for a low energy and a wide gap. First the learned potential PET-MAD-S 1.6 quenched them from the melt at a median rate of about 70 K/ps, with springs to keep hot anions from pairing. r²SCAN, in an earlier build of our DFT code, then aged each by keeping whichever of over 100 local disturbances lowered it, and r²SCAN+rVV10 relaxed it to zero stress. The cells that are wide enough to use are open ones, with large voids and many terminal O. This record uses 2 of them.", "check_against_measurements": "This film and charge haven't been checked. In the method's main check, which it missed, singly charged ions' barriers in SiO₂ and As₂Se₃ were about a quarter too low. Six looser comparisons were from 56% too low to 31% too high, and four disputed or doubtful measurements were missed by factors of 2 to 9.", "known_errors": "Cells' barriers scatter by a median 21% of their mean. A missed chain leaves a barrier too high, and a missed site too low. Searched twice as hard from another seed, 11 barriers under 2.8 eV moved by a mean of 7% (37% at worst). Higher ones are usually too high: 11 moved by a mean of 12% (39% at worst), mostly downwards. The RPA, at r²SCAN's structures, differed from 113 full shells' barriers by a mean of 4%, and VASP's r²SCAN from 14 barriers by 1%. In cells four times as large, 9 barriers at charge +1 moved by a mean of 1.4%, and 3 other saddles weren't found again. Real films have rarer and deeper traps, and other defects, than a few small cells do.", "film_alone": {"atoms_in_a_cell": {"O": 81, "W": 27}, "density_g_per_cm3": 5.0, "gap_at_Γ_eV": {"r²SCAN": 2.71, "r²SCAN+rVV10": 2.71, "PBEsol": 2.35, "HSE06": 3.7, "DD-PBE0": 4.81}}, "definitions": "A cell's barrier is the highest top on the lowest chain of hops found that takes the guest from its lowest site to a site at least 10 Å away, and counts from the lowest site. The search, in r²SCAN, pulled the guest from the low sites in many directions, ran elastic bands between some of them, converged the saddles that mattered, and relaxed to both sides of each. The other methods were run only at the first site and r²SCAN's one or two highest tops, so they can miss their own highest. It's that atom's own barrier, with no field and no other defect. The charge is the whole cell's, and the barrier has no correction for its images. The film's strain energy is that of its atoms as they stand, with the guest taken away, over the untouched film. Its lasting change compares the last site with the first, each emptied and relaxed. Two of the film's atoms count as bonded up to 0.33 Å over their covalent radii's sum, unless both are Si, Ge, B or P and they share two or more N, O or C neighbours. A bond is listed as broken or made only if their distance also changes by over 0.5 Å, and a metal's contacts with metals, Si or Ge aren't listed.", "this_charge's_mean_energy_over_the_stablest_at_mid-gap_eV": {"r²SCAN": 0.0, "HSE06": 0.0}, "methods_spread_percent_of_r²SCAN's": 11, "methods_agree_on_the_cells'_order": true, "by_cell": {"cell 1": {"search": "8 paths that a learned potential proposed, 365 pulls and 17 bands met 289 sites and 66 converged saddles, in 23,948 force calls, of which the last 2,384 gained little or nothing. It had gone on from a lower site that was found after it first ended.", "r²SCAN": {"lowest_site": {"film's_bonds_changed": {"broken": {"W–O": 11}, "made": {"W–O": 8}}, "neighbours_Å": "O 1.98, O 2.00, O 2.02, O 2.13", "guest's_Bader_charge_e": 1.12, "cell's_moment_μB": 0, "highest_filled_level": {"over_the_film's_valence_edge_eV": 0.49, "share_on_the_guest": 0.82}, "lowest_empty_level": {"over_the_film's_valence_edge_eV": 2.4, "share_on_the_guest": 0.45}, "film's_strain_energy_eV": 1.73, "atoms_within_3.6_Å_of_the_guest_xyz": "O 1.78 0.70 0.51; O -0.76 1.82 0.31; O 0.94 -1.78 -0.16; O -1.97 -0.44 -0.67; O -0.43 -0.68 3.11; O -1.22 -3.06 -0.40; W -2.26 -2.11 -1.53; W 3.43 0.42 -0.08; O 3.16 -0.43 -1.51"}, "highest_top": {"distance_from_the_lowest_site_Å": 7.1, "film's_bonds_changed_since_then": {"broken": {"W–O": 1}}, "neighbours_Å": "O 1.88, O 2.02, O 2.30, O 2.43", "guest's_Bader_charge_e": 1.17, "cell's_moment_μB": 0.0, "guest's_Hirshfeld_moment_μB": 0.01, "lowest_empty_level": {"over_the_film's_valence_edge_eV": 0.92, "share_on_the_guest": 0.61}, "film's_strain_energy_eV": 0.94, "atoms_within_3.6_Å_of_the_guest_xyz": "O -0.19 -1.51 1.11; O 1.54 0.88 0.97; O -2.22 0.58 -0.03; O -0.61 -1.46 -1.84; W 0.63 -2.99 1.83"}, "hops": [{"top_eV": 1.03, "neighbours_at_the_top_Å": "O 1.99, O 2.02, O 2.03, O 2.46", "next_site_eV": 0.42, "neighbours_there_Å": "O 1.96, O 1.98, O 2.16, O 2.21", "guest_moves_Å": 2.0, "film's_largest_move_Å": 2.0, "lesser_sites_passed": 3}, {"top_eV": 1.6, "neighbours_at_the_top_Å": "O 1.97, O 1.98, O 1.99, O 2.45, O 2.45", "next_site_eV": 1.09, "neighbours_there_Å": "O 1.96, O 1.99, O 2.12, O 2.13", "guest_moves_Å": 3.8, "film's_largest_move_Å": 1.8, "lesser_sites_passed": 4}, {"top_eV": 1.58, "neighbours_at_the_top_Å": "O 1.93, O 2.00, O 2.07, O 2.62", "next_site_eV": 0.73, "neighbours_there_Å": "O 1.93, O 1.98, O 2.06, O 2.16", "guest_moves_Å": 0.9, "film's_largest_move_Å": 1.1, "lesser_sites_passed": 1}, {"top_eV": 1.53, "top_is": "the highest point of a pull or a band, as no saddle converged", "neighbours_at_the_top_Å": "O 1.98, O 1.98, O 1.99", "next_site_eV": 1.16, "neighbours_there_Å": "O 1.93, O 1.97, O 2.01", "guest_moves_Å": 2.4, "film's_largest_move_Å": 1.6}, {"top_eV": 1.76, "top_is": "the highest point of a pull or a band, as no saddle converged", "neighbours_at_the_top_Å": "O 1.96, O 2.05, O 2.08", "next_site_eV": 0.73, "neighbours_there_Å": "O 1.93, O 1.96, O 2.10, O 2.13", "guest_moves_Å": 2.7, "film's_largest_move_Å": 0.6}, {"top_eV": 1.98, "neighbours_at_the_top_Å": "O 1.88, O 2.02, O 2.30, O 2.43", "next_site_eV": 1.43, "neighbours_there_Å": "O 2.01, O 2.03, O 2.06, O 2.07", "guest_moves_Å": 4.7, "film's_largest_move_Å": 1.3, "lesser_sites_passed": 3}], "film's_bonds_changed_at_the_end": "none", "lasting_change_in_the_film_eV": 0.0}}, "cell 2": {"search": "11 paths that a learned potential proposed, 351 pulls and 13 bands met 311 sites and 57 converged saddles, in 24,914 force calls, of which the last 4,053 gained little or nothing. It had gone on from a lower site that was found after it first ended.", "r²SCAN": {"lowest_site": {"film's_bonds_changed": {"broken": {"W–O": 11}, "made": {"W–O": 8}}, "neighbours_Å": "O 1.98, O 1.98, O 1.99, O 2.04", "guest's_Bader_charge_e": 1.16, "cell's_moment_μB": 0, "highest_filled_level": {"over_the_film's_valence_edge_eV": 0.4, "share_on_the_guest": 0.72}, "film's_strain_energy_eV": 1.41, "atoms_within_3.6_Å_of_the_guest_xyz": "O -0.57 1.74 -0.74; O -1.75 0.04 0.93; O 1.62 0.05 -1.16; O 0.66 -1.55 1.15; O 2.60 1.27 0.83; W -0.97 3.35 -0.12; W 3.24 0.75 -1.12; O -2.11 -2.25 -1.72; W 0.81 -2.00 2.87; O 1.93 -0.28 3.02"}, "highest_top": {"distance_from_the_lowest_site_Å": 6.5, "film's_bonds_changed_since_then": {"broken": {"W–O": 2}, "made": {"W–O": 2}}, "neighbours_Å": "O 1.95, O 2.00, O 2.17, O 2.55", "guest's_Bader_charge_e": 1.03, "cell's_moment_μB": 0, "highest_filled_level": {"over_the_film's_valence_edge_eV": 0.04, "share_on_the_guest": 0.64}, "lowest_empty_level": {"over_the_film's_valence_edge_eV": 1.43, "share_on_the_guest": 0.53}, "film's_strain_energy_eV": 2.34, "atoms_within_3.6_Å_of_the_guest_xyz": "O -0.31 1.08 -1.59; O 1.42 1.40 0.22; O -1.02 -1.49 1.22; O -1.30 -1.41 -1.69; O 1.34 -0.54 2.24; W 1.68 1.29 -1.71; O 2.30 -0.21 -2.18; O -2.87 1.30 -0.37; W -2.12 2.03 -2.00"}, "hops": [{"top_eV": 2.49, "top_is": "the highest point of a pull or a band, as no saddle converged", "neighbours_at_the_top_Å": "O 1.96, O 2.00, O 2.02", "next_site_eV": 1.57, "neighbours_there_Å": "O 1.99, O 2.04, O 2.06, O 2.10", "guest_moves_Å": 5.9, "film's_largest_move_Å": 3.0, "lesser_sites_passed": 9}, {"top_eV": 2.41, "neighbours_at_the_top_Å": "O 1.99, O 2.00, O 2.02", "next_site_eV": 1.43, "neighbours_there_Å": "O 2.01, O 2.02, O 2.03, O 2.08", "guest_moves_Å": 0.1, "film's_largest_move_Å": 2.7}, {"top_eV": 2.69, "neighbours_at_the_top_Å": "O 1.94, O 2.08, O 2.13, O 2.36, O 2.42", "next_site_eV": 1.51, "neighbours_there_Å": "O 1.96, O 1.98, O 2.01, O 2.11", "guest_moves_Å": 1.5, "film's_largest_move_Å": 1.1}, {"neighbours_at_the_top_Å": "O 1.95, O 2.00, O 2.17, O 2.55", "next_site_eV": 0.83, "neighbours_there_Å": "O 1.95, O 1.97, O 1.98, O 2.07", "guest_moves_Å": 1.8, "film's_largest_move_Å": 2.8, "lesser_sites_passed": 2}, {"top_eV": 2.69, "top_is": "the highest point of a pull or a band, as no saddle converged", "neighbours_at_the_top_Å": "O 1.91, O 1.91", "next_site_eV": 0.46, "neighbours_there_Å": "O 1.93, O 2.02, O 2.05, O 2.09", "guest_moves_Å": 2.6, "film's_largest_move_Å": 1.1, "lesser_sites_passed": 1}, {"top_eV": 1.73, "top_is": "the highest point of a pull or a band, as no saddle converged", "neighbours_at_the_top_Å": "O 1.91, O 2.18, O 2.25, O 2.28", "next_site_eV": 0.63, "neighbours_there_Å": "O 1.97, O 1.98, O 2.03, O 2.15", "guest_moves_Å": 2.1, "film's_largest_move_Å": 1.3, "lesser_sites_passed": 1}], "film's_bonds_changed_at_the_end": {"broken": {"W–O": 4}, "made": {"W–O": 7}}, "lasting_change_in_the_film_eV": -0.91}}}, "doubts": ["Some of these results are doubtful; see the notes after them."], "notes_on_the_results": {"doubts": ["In cell 2 the guest leaves the film damaged, so a lower way probably exists, which may be a collective one."]}, "run_times": ["further relaxations at one charge, in r²SCAN at the searches' cutoff, in our DFT code, 2 runs (109 atoms): 168 to 218 s each on one H100.", "a stretch of the search for hops, in r²SCAN at the searches' cutoff, in our DFT code, 7 runs (109 atoms): 404 to 1,823 s each on one H100.", "bands that could complete a lower chain, in r²SCAN at the searches' cutoff, in our DFT code, 2 runs (109 atoms): 57 to 86 s each on one H100.", "relaxations of the film with the guest taken out, in r²SCAN at the searches' cutoff, in our DFT code, 4 runs (108 atoms): 359 to 828 s each on 4 vCPUs (AMD EPYC 9755).", "single points in r²SCAN, with the search for lower states, in our DFT code, 10 runs (108 to 109 atoms): 118 to 4,777 s each on 8 vCPUs (AMD EPYC 9755).", "searches for saddles and their ends with a learned potential, and not DFT, 6 runs (109 atoms): 282 to 819 s each on one shared H100.", "saddles from proposed paths, in r²SCAN at the searches' cutoff, in our DFT code, 3 runs (109 atoms): 130 to 311 s each on one H100.", "single points in r²SCAN, then r²SCAN+rVV10, then PBEsol, with the search for lower states, in our DFT code, 5 runs (109 atoms): 592 to 2,060 s each on 8 vCPUs (AMD EPYC 9755).", "single points in HSE06, then DD-PBE0, with the search for lower states, in our DFT code, 5 runs (109 atoms): 54 to 131 s each on one H100."]}